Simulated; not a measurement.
{"formula": "SrNi9Zn4", "space_group": "I4/mcm", "property": "electric field gradients and quadrupole couplings", "method": {"name": "r²SCAN", "program": "our DFT code", "known_error": "In our tests on 74 crystals, none a known magnet or with a U, 83 quadrupole couplings lay typically 10% from the measured ones, but small ones can be far off, and in four salts with nearly degenerate d orbitals Fe's Mössbauer splittings were mostly 1.6 to 3 times too large."}, "notes": ["The gradients are for atoms at rest. Vzz is the tensor's principal value of largest size. A coupling is the size of eQVzz/h, for the isotope's tabulated quadrupole moment Q (Stone, IAEA, INDC(NDS)-0833, 2021). A site's number counts its element's sites in the structure's order.", "The gradients are those of the magnetic state, whose order, uneven filling of the orbitals or slight distortion can give a site a gradient or an asymmetry that the structure's symmetry forbids. Where it makes a site's atoms differ, the largest is given. An NQR line leaves out the hyperfine field of that order, which would split it."], "caution": "Some of these results are doubtful; see the notes after them.", "values": {"sites": {"Sr": {"Vzz_1e21_V_per_m2": -2.43, "asymmetry": 0.0, "isotope": "87Sr", "quadrupole_coupling_size_MHz": 17.9, "highest_NQR_line_MHz": 2.98}, "Ni1": {"Vzz_1e21_V_per_m2": -1.6, "asymmetry": 0.24, "isotope": "61Ni", "quadrupole_coupling_size_MHz": 6.28, "highest_NQR_line_MHz": 3.17}, "Ni2": {"Vzz_1e21_V_per_m2": 1.3, "asymmetry": 0.66, "isotope": "61Ni", "quadrupole_coupling_size_MHz": 5.09, "highest_NQR_line_MHz": 2.72}, "Ni3": {"Vzz_1e21_V_per_m2": -0.63, "asymmetry": 0.39, "isotope": "61Ni", "quadrupole_coupling_size_MHz": 2.48, "highest_NQR_line_MHz": 1.27}, "Zn": {"Vzz_1e21_V_per_m2": -3.72, "asymmetry": 0.27, "Vzz_axis": "at 31° to its shortest bond (to Ni)", "isotope": "67Zn", "quadrupole_coupling_size_MHz": 11.0, "highest_NQR_line_MHz": 3.25}}}, "structure": {"cell": {"a": 8.006, "c": 11.475}, "sites": [["Sr", "4a", 0, 0, 0.25], ["Ni", "4d", 0, 0.5, 0], ["Ni", "16k", 0.0634, 0.205, 0], ["Ni", "16l", 0.111, 0.611, 0.3243], ["Zn", "16l", 0.1819, 0.6819, 0.1213]], "relaxed_in": "r²SCAN", "starting_structure": "a calculated one from the Alexandria database"}, "ground_state": {"method": "r²SCAN", "program": "our DFT code", "energy_above_hull_meV_per_atom": 0, "magnetic_order": "ferromagnetic", "kind_of_order_is_decided_in_this_method": false}, "notes_on_the_results": {"notes": ["The gradient at Ni1, Ni2 and Ni3 is less sure than the known error says. In our repeats of gradients over 0.3 × 10²¹ V/m² that passed our other checks, our DFT code's and VASP's sizes differed by over a quarter at 17 of 48 sites of Ni and 12 of 44 of Ir, against 4% of all others.", "At Sr, Ni1, Ni2 and Ni3, a coarser mesh of k-points may change the gradient by up to a quarter, or by 0.04 × 10²¹ V/m² where it is small.", "The remaining notes are on the crystal's structure and ground state.", "The magnetic order is undecided, since the lowest states are too close to rank with confidence. DFT often gives a metal weak moments that the real one lacks, so this one's may not be real."]}, "run_times": {"this_property": ["Our DFT code, r²SCAN single point with electric field gradients, 2 runs (28 atoms, spin-polarised): 87 s (5×5×5 k-mesh) and 2.8 min (7×7×7 k-mesh) on 16 vCPUs (Intel Xeon)."]}}